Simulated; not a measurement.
{"material": "amorphous Zr₀.₆Ca₀.₄O₁.₆ on InGaP₂", "family": "amorphous insulators on silicon, germanium and other cubic channels", "design": {"channel": "InGaP2", "host": "Zr", "guest": "Ca", "share": 0.4, "nitrogen": 0}, "what": "one periodic stack of amorphous Zr₀.₆Ca₀.₄O₁.₆ and InGaP₂(001), with two interfaces", "formula": "Ca20Ga24In24Zr30O92P40", "method": "A stack is periodic, with two abrupt interfaces on InGaP₂(001), and has no native oxide, interlayer, hydrogen or fixed charge. Both of the channel's faces end in Ga and In. The insulator has just enough extra anions to take the electrons of the faces' cut bonds. The channel is an unstrained, ordered cell of eight atoms, and not a random alloy. The insulator was melted and quenched between the faces by the learned potential PET-MAD, with every mass set to 25 u, under restraints that keep the channel whole, its back bonds free of anions, the anions apart and the film unpolarised. Then r²SCAN relaxed it for up to about eight steps at one k-point, with the channel's inner planes held, and lined up the two sides by the potentials at their atoms. The insulator's edges are medians over 6 cells of the glass alone, which PET-MAD quenched and r²SCAN relaxed. They are from PBE0 with 1/ε∞ of exact exchange, in one snapshot of PET-MAD's zero-point and 300 K vibrations. The channel's edges are HSE06's at r²SCAN's lattice, with the valence edge raised as spin–orbit coupling raises r²SCAN's. The code is our DFT code, but for the channel's lattice and spin–orbit shift and the glass's ε∞, which are VASP's.", "check_against_measurements": {"summary": "This method failed its check, against internal photoemission from one group on 12 channels and photoemission from seven groups on silicon. Between channels, a change in the insulator's conduction edge over the channel's valence edge was 0.68 eV off (root mean square), where 0.5 was allowed and predicting no change gives 0.70. A change of insulator was 0.69 eV off for electrons, against 0.64, and 0.87 for holes, against 0.92. Without silica, both were about twice as far off as predicting no change. Against internal photoemission, the conduction edges of insulators other than silica lay 0.5 eV too low on silicon, on average, and 0.5 eV too high on germanium. Barriers for holes were 0.7 eV too high on average, and Al₂O₃'s and HfO₂'s on silicon 0.9 to 2.3 eV too high. Nine of the alloy channels weren't compared, SiGe among them. The channel's gap, which the barrier for electrons subtracts, is unchecked, as are the density, the permittivity and the bonds.", "properties": {}}, "caveats": ["The potential feels no long-range field, and it sets where the ions near the interface end up, and so the interface's dipole. Melting eight pairs again in r²SCAN moved their mean barriers by up to 0.7 eV, and the standard errors leave that out.", "A stack has a gap if r²SCAN gives it over 0.3 eV at its one k-point. The others are averaged in, and the mean is unsound if they are the majority.", "By our own rule, a cell is partly crystallised if its cations' strongest Bragg peak is over half a perfect crystal's. Glassy ones have 0.15 to 0.4 of it, and some lie between.", "The hybrid's gaps of these glasses can miss those of real films by about 2 eV either way. Silica's is 9.9 eV against a measured 8.9 (Afanas'ev and Stesmans, 2000)."], "this_stack": {"electron_barrier_ev": 1.742, "hole_barrier_ev": 2.313, "r2scan_gap_at_one_k_point_ev": 1.941}, "mean_of_all_stacks": {"electron_barrier_ev": 1.69, "hole_barrier_ev": 2.365, "percent_with_a_gap": 100.0}, "partly_crystallised": false, "strongest_bragg_peak_of_the_cations": 0.205, "mean_atom_of_the_channel_faces": {"bonds_to_insulator_anions": 2.125, "bonds_to_insulator_cations": 0.0, "bonds_along_the_face": 0.0, "share_with_under_four_bonds": 0.125}, "largest_force_left_ev_angstrom": 0.043, "quench_ps": 13.8, "structure_from_learned_potential": {"lattice_angstrom": [[11.355, 0.0, 0.0], [0.0, 11.355, 0.0], [0.0, 0.0, 32.657]], "sites_fractional": [["Ga", 0.0282, 0.0252, 0.4282], ["In", 0.2423, 0.2589, 0.4459], ["Ga", 0.0346, 0.5348, 0.4399], ["In", 0.2371, 0.7325, 0.4232], ["Ga", 0.526, 0.0128, 0.4366], ["In", 0.7438, 0.2317, 0.4348], ["Ga", 0.4907, 0.4642, 0.4422], ["In", 0.806, 0.7982, 0.4285], ["P", 0.1203, 0.3826, 0.3955], ["P", 0.3884, 0.1332, 0.3983], ["P", 0.1246, 0.8836, 0.3863], ["P", 0.4042, 0.6221, 0.3943], ["P", 0.616, 0.3702, 0.3932], ["P", 0.8947, 0.1364, 0.389], ["P", 0.6243, 0.8763, 0.3916], ["P", 0.9025, 0.6321, 0.3923], ["Ga", 0.0069, 0.2619, 0.348], ["In", 0.2659, 0.0141, 0.3481], ["Ga", 0.0051, 0.7539, 0.3455], ["In", 0.2555, 0.501, 0.3494], ["Ga", 0.4999, 0.2495, 0.3498], ["In", 0.7565, 0.0072, 0.3471], ["Ga", 0.5058, 0.752, 0.3479], ["In", 0.7529, 0.5032, 0.3506], ["P", 0.1144, 0.125, 0.3042], ["P", 0.3856, 0.375, 0.3042], ["P", 0.1144, 0.625, 0.3042], ["P", 0.3856, 0.875, 0.3042], ["P", 0.6144, 0.125, 0.3042], ["P", 0.8856, 0.375, 0.3042], ["P", 0.6144, 0.625, 0.3042], ["P", 0.8856, 0.875, 0.3042], ["Ga", 0.0, 0.0, 0.2608], ["In", 0.25, 0.25, 0.2608], ["Ga", 0.0, 0.5, 0.2608], ["In", 0.25, 0.75, 0.2608], ["Ga", 0.5, 0.0, 0.2608], ["In", 0.75, 0.25, 0.2608], ["Ga", 0.5, 0.5, 0.2608], ["In", 0.75, 0.75, 0.2608], ["P", 0.1144, 0.375, 0.2173], ["P", 0.3856, 0.125, 0.2173], ["P", 0.1144, 0.875, 0.2173], ["P", 0.3856, 0.625, 0.2173], ["P", 0.6144, 0.375, 0.2173], ["P", 0.8856, 0.125, 0.2173], ["P", 0.6144, 0.875, 0.2173], ["P", 0.8856, 0.625, 0.2173], ["Ga", 0.0, 0.25, 0.1739], ["In", 0.25, 0.0, 0.1739], ["Ga", 0.0, 0.75, 0.1739], ["In", 0.25, 0.5, 0.1739], ["Ga", 0.5, 0.25, 0.1739], ["In", 0.75, 0.0, 0.1739], ["Ga", 0.5, 0.75, 0.1739], ["In", 0.75, 0.5, 0.1739], ["P", 0.1144, 0.125, 0.1304], ["P", 0.3856, 0.375, 0.1304], ["P", 0.1144, 0.625, 0.1304], ["P", 0.3856, 0.875, 0.1304], ["P", 0.6144, 0.125, 0.1304], ["P", 0.8856, 0.375, 0.1304], ["P", 0.6144, 0.625, 0.1304], ["P", 0.8856, 0.875, 0.1304], ["Ga", 0.0015, 0.0028, 0.0875], ["In", 0.253, 0.2519, 0.0833], ["Ga", 0.9961, 0.4981, 0.0869], ["In", 0.2505, 0.7498, 0.0882], ["Ga", 0.5016, 0.0019, 0.0855], ["In", 0.7505, 0.2546, 0.0836], ["Ga", 0.5025, 0.4934, 0.0871], ["In", 0.7522, 0.7502, 0.0871], ["P", 0.1181, 0.3936, 0.0403], ["P", 0.3897, 0.1223, 0.0363], ["P", 0.1224, 0.8851, 0.0456], ["P", 0.3804, 0.6152, 0.0473], ["P", 0.6213, 0.3888, 0.0393], ["P", 0.8926, 0.1229, 0.0397], ["P", 0.6305, 0.8878, 0.0437], ["P", 0.8785, 0.619, 0.0421], ["Ga", 0.0283, 0.2399, 0.0046], ["In", 0.2793, 0.9603, 0.9952], ["Ga", 0.9967, 0.7599, 0.0095], ["In", 0.2305, 0.5496, 0.9927], ["Ga", 0.5308, 0.2379, 0.9985], ["In", 0.7591, 0.0041, 0.9906], ["Ga", 0.5075, 0.7452, 0.0147], ["In", 0.7259, 0.5495, 0.9885], ["O", 0.7708, 0.4994, 0.8397], ["Ca", 0.7512, 0.4687, 0.5064], ["O", 0.0101, 0.8222, 0.8939], ["O", 0.2728, 0.4144, 0.6452], ["Zr", 0.6349, 0.9568, 0.8765], ["O", 0.0698, 0.2537, 0.6517], ["Zr", 0.0026, 0.1974, 0.8829], ["Zr", 0.215, 0.8669, 0.7456], ["Ca", 0.1823, 0.7073, 0.5384], ["O", 0.4864, 0.836, 0.8118], ["O", 0.3044, 0.2008, 0.6954], ["O", 0.504, 0.2927, 0.9456], ["O", 0.5841, 0.541, 0.4786], ["O", 0.1446, 0.6367, 0.465], ["Ca", 0.7959, 0.1164, 0.7954], ["O", 0.5077, 0.1469, 0.7419], ["Ca", 0.6747, 0.2295, 0.7054], ["O", 0.1012, 0.6832, 0.9739], ["O", 0.6716, 0.1681, 0.9766], ["Ca", 0.7101, 0.8815, 0.5861], ["O", 0.5594, 0.5644, 0.7951], ["O", 0.7993, 0.5049, 0.6671], ["O", 0.0751, 0.0102, 0.7328], ["O", 0.5768, 0.0316, 0.5618], ["Zr", 0.9602, 0.6088, 0.5866], ["O", 0.9137, 0.9347, 0.7994], ["Zr", 0.2381, 0.2744, 0.9262], ["Zr", 0.4136, 0.0499, 0.6924], ["Zr", 0.4662, 0.6879, 0.5903], ["O", 0.3108, 0.5662, 0.8187], ["O", 0.9597, 0.2051, 0.8242], ["Zr", 0.7001, 0.9487, 0.6812], ["Ca", 0.5836, 0.7355, 0.4842], ["O", 0.5286, 0.6189, 0.8792], ["Zr", 0.9251, 0.9155, 0.7418], ["Ca", 0.5225, 0.1806, 0.6051], ["O", 0.9669, 0.3499, 0.7249], ["O", 0.6076, 0.1396, 0.8857], ["O", 0.2875, 0.3913, 0.9646], ["O", 0.4703, 0.9068, 0.4768], ["Zr", 0.3697, 0.2678, 0.7556], ["O", 0.7199, 0.78, 0.877], ["O", 0.5813, 0.0799, 0.6676], ["Ca", 0.1339, 0.0831, 0.803], ["O", 0.8019, 0.9907, 0.6369], ["O", 0.609, 0.5709, 0.6147], ["Zr", 0.7083, 0.5874, 0.8872], ["O", 0.1032, 0.342, 0.8857], ["O", 0.5629, 0.7805, 0.5501], ["O", 0.5308, 0.9087, 0.7234], ["Zr", 0.7064, 0.3982, 0.6135], ["Zr", 0.8565, 0.8114, 0.9209], ["Ca", 0.2339, 0.919, 0.6183], ["Ca", 0.9408, 0.124, 0.6102], ["O", 0.3318, 0.3634, 0.8793], ["O", 0.3167, 0.0661, 0.5289], ["Zr", 0.6805, 0.2687, 0.9224], ["O", 0.8411, 0.9793, 0.5479], ["O", 0.2231, 0.9183, 0.9355], ["Ca", 0.0393, 0.7775, 0.826], ["O", 0.6399, 0.0995, 0.4622], ["Zr", 0.4548, 0.2266, 0.8661], ["O", 0.9252, 0.9232, 0.4542], ["Ca", 0.4525, 0.4745, 0.9274], ["O", 0.1137, 0.6232, 0.8733], ["O", 0.9841, 0.2044, 0.5486], ["O", 0.36, 0.0763, 0.6333], ["O", 0.3486, 0.8321, 0.5726], ["O", 0.0856, 0.2051, 0.9539], ["O", 0.6037, 0.8124, 0.6469], ["Zr", 0.4884, 0.9916, 0.7849], ["O", 0.825, 0.2789, 0.6404], ["O", 0.6932, 0.454, 0.9331], ["O", 0.3822, 0.6656, 0.6474], ["O", 0.8467, 0.2244, 0.9082], ["O", 0.6554, 0.302, 0.5683], ["O", 0.1044, 0.4933, 0.5601], ["Ca", 0.3156, 0.4061, 0.5363], ["O", 0.0896, 0.4866, 0.8007], ["O", 0.9534, 0.4697, 0.4819], ["O", 0.5707, 0.629, 0.7008], ["O", 0.7754, 0.7705, 0.49], ["Ca", 0.4589, 0.4694, 0.6723], ["O", 0.0923, 0.9305, 0.5253], ["O", 0.0473, 0.7785, 0.7438], ["Zr", 0.1831, 0.4812, 0.8499], ["O", 0.1263, 0.1071, 0.4621], ["Zr", 0.1724, 0.7385, 0.917], ["O", 0.8237, 0.6409, 0.9318], ["Ca", 0.235, 0.5477, 0.7523], ["O", 0.5906, 0.3605, 0.8712], ["Zr", 0.0113, 0.37, 0.5289], ["Zr", 0.4505, 0.759, 0.6998], ["Ca", 0.9204, 0.3893, 0.7918], ["Ca", 0.9907, 0.6913, 0.6817], ["O", 0.1473, 0.0933, 0.5956], ["Ca", 0.4533, 0.7567, 0.9263], ["Zr", 0.2124, 0.5768, 0.637], ["O", 0.209, 0.2501, 0.7759], ["O", 0.814, 0.7996, 0.7015], ["Zr", 0.708, 0.6586, 0.6612], ["O", 0.7532, 0.9651, 0.9252], ["O", 0.3503, 0.2747, 0.5849], ["O", 0.8894, 0.8532, 0.9803], ["O", 0.5868, 0.3331, 0.6529], ["O", 0.6426, 0.0161, 0.817], ["O", 0.4047, 0.8359, 0.9855], ["O", 0.3427, 0.731, 0.7482], ["Zr", 0.4508, 0.668, 0.8243], ["O", 0.1758, 0.6271, 0.6922], ["O", 0.7288, 0.3105, 0.7762], ["Zr", 0.2972, 0.9756, 0.8808], ["O", 0.4793, 0.9325, 0.8971], ["O", 0.7919, 0.0429, 0.7274], ["O", 0.1378, 0.08, 0.872], ["O", 0.0263, 0.525, 0.6413], ["O", 0.8594, 0.4655, 0.5689], ["O", 0.3444, 0.1389, 0.9101], ["O", 0.7986, 0.2899, 0.4901], ["O", 0.3923, 0.0765, 0.8328], ["Zr", 0.9248, 0.8674, 0.5144], ["Zr", 0.9483, 0.3814, 0.667], ["O", 0.1204, 0.7147, 0.6076], ["O", 0.3493, 0.5891, 0.5647], ["Zr", 0.1432, 0.1014, 0.5305], ["O", 0.5804, 0.6557, 0.9725], ["O", 0.3713, 0.3843, 0.4671], ["O", 0.4736, 0.2987, 0.8077], ["O", 0.3828, 0.4244, 0.7336], ["O", 0.3261, 0.0117, 0.7525], ["Zr", 0.2497, 0.2269, 0.6295], ["Ca", 0.726, 0.142, 0.5271], ["Zr", 0.623, 0.4083, 0.8114], ["O", 0.8415, 0.7061, 0.6189], ["Zr", 0.4432, 0.9487, 0.5367], ["O", 0.3021, 0.6222, 0.9365], ["O", 0.3145, 0.8884, 0.6844], ["O", 0.1662, 0.2937, 0.508], ["Ca", 0.109, 0.205, 0.7184], ["O", 0.9774, 0.7113, 0.538], ["O", 0.1885, 0.8889, 0.8047], ["O", 0.2997, 0.7937, 0.8753]]}, "structure_after_r2scan": {"lattice_angstrom": [[11.355, 0.0, 0.0], [0.0, 11.355, 0.0], [0.0, 0.0, 32.657]], "sites_fractional": [["Ga", 0.0139, 0.0084, 0.4283], ["In", 0.2255, 0.2437, 0.4475], ["Ga", 0.0317, 0.528, 0.4386], ["In", 0.2318, 0.7277, 0.4241], ["Ga", 0.5195, 0.0098, 0.438], ["In", 0.7399, 0.2317, 0.4383], ["Ga", 0.4736, 0.4506, 0.4448], ["In", 0.7916, 0.7827, 0.4257], ["P", 0.1176, 0.3759, 0.3953], ["P", 0.3822, 0.1295, 0.3992], ["P", 0.1187, 0.8764, 0.3861], ["P", 0.3993, 0.6186, 0.3952], ["P", 0.6085, 0.3654, 0.3952], ["P", 0.8891, 0.135, 0.3908], ["P", 0.6168, 0.8751, 0.3912], ["P", 0.9, 0.6249, 0.3901], ["Ga", 0.0035, 0.2581, 0.3482], ["In", 0.2613, 0.0093, 0.3487], ["Ga", 0.0016, 0.7502, 0.3448], ["In", 0.2525, 0.4979, 0.3498], ["Ga", 0.4962, 0.2452, 0.3503], ["In", 0.7534, 0.0052, 0.3479], ["Ga", 0.5012, 0.749, 0.3479], ["In", 0.7469, 0.4968, 0.3507], ["P", 0.1144, 0.125, 0.3042], ["P", 0.3856, 0.375, 0.3042], ["P", 0.1144, 0.625, 0.3042], ["P", 0.3856, 0.875, 0.3042], ["P", 0.6144, 0.125, 0.3042], ["P", 0.8856, 0.375, 0.3042], ["P", 0.6144, 0.625, 0.3042], ["P", 0.8856, 0.875, 0.3042], ["Ga", 0.0, 0.0, 0.2608], ["In", 0.25, 0.25, 0.2608], ["Ga", 0.0, 0.5, 0.2608], ["In", 0.25, 0.75, 0.2608], ["Ga", 0.5, 0.0, 0.2608], ["In", 0.75, 0.25, 0.2608], ["Ga", 0.5, 0.5, 0.2608], ["In", 0.75, 0.75, 0.2608], ["P", 0.1144, 0.375, 0.2173], ["P", 0.3856, 0.125, 0.2173], ["P", 0.1144, 0.875, 0.2173], ["P", 0.3856, 0.625, 0.2173], ["P", 0.6144, 0.375, 0.2173], ["P", 0.8856, 0.125, 0.2173], ["P", 0.6144, 0.875, 0.2173], ["P", 0.8856, 0.625, 0.2173], ["Ga", 0.0, 0.25, 0.1739], ["In", 0.25, 0.0, 0.1739], ["Ga", 0.0, 0.75, 0.1739], ["In", 0.25, 0.5, 0.1739], ["Ga", 0.5, 0.25, 0.1739], ["In", 0.75, 0.0, 0.1739], ["Ga", 0.5, 0.75, 0.1739], ["In", 0.75, 0.5, 0.1739], ["P", 0.1144, 0.125, 0.1304], ["P", 0.3856, 0.375, 0.1304], ["P", 0.1144, 0.625, 0.1304], ["P", 0.3856, 0.875, 0.1304], ["P", 0.6144, 0.125, 0.1304], ["P", 0.8856, 0.375, 0.1304], ["P", 0.6144, 0.625, 0.1304], ["P", 0.8856, 0.875, 0.1304], ["Ga", 0.9996, 0.0026, 0.0873], ["In", 0.251, 0.2516, 0.0835], ["Ga", 0.9926, 0.4997, 0.0869], ["In", 0.2483, 0.7514, 0.0876], ["Ga", 0.4981, 0.0023, 0.0857], ["In", 0.7473, 0.2557, 0.0836], ["Ga", 0.5, 0.4951, 0.0869], ["In", 0.7514, 0.7499, 0.087], ["P", 0.1109, 0.3885, 0.0412], ["P", 0.3783, 0.1158, 0.0368], ["P", 0.1143, 0.8814, 0.0444], ["P", 0.3751, 0.6134, 0.0466], ["P", 0.6132, 0.3849, 0.0388], ["P", 0.8826, 0.1174, 0.0405], ["P", 0.6264, 0.887, 0.0447], ["P", 0.8698, 0.6129, 0.0418], ["Ga", 0.0173, 0.2345, 0.0061], ["In", 0.2668, 0.9542, 0.9922], ["Ga", 0.9866, 0.754, 0.0094], ["In", 0.2209, 0.539, 0.9934], ["Ga", 0.5167, 0.231, 0.9997], ["In", 0.7485, 0.0004, 0.9899], ["Ga", 0.5026, 0.7471, 0.015], ["In", 0.7114, 0.5434, 0.9869], ["O", 0.7402, 0.4862, 0.8391], ["Ca", 0.7525, 0.5009, 0.4991], ["O", 0.9919, 0.8047, 0.8935], ["O", 0.2445, 0.3935, 0.6444], ["Zr", 0.6158, 0.9441, 0.8767], ["O", 0.0403, 0.2345, 0.6519], ["Zr", 0.9768, 0.182, 0.8857], ["Zr", 0.1886, 0.8542, 0.7461], ["Ca", 0.1548, 0.6949, 0.5388], ["O", 0.4549, 0.8167, 0.8077], ["O", 0.2748, 0.1802, 0.6953], ["O", 0.4828, 0.2784, 0.9465], ["O", 0.5668, 0.5321, 0.4794], ["O", 0.136, 0.6323, 0.4654], ["Ca", 0.7663, 0.1025, 0.794], ["O", 0.4815, 0.1297, 0.741], ["Ca", 0.6445, 0.2126, 0.7042], ["O", 0.0892, 0.6731, 0.9745], ["O", 0.6556, 0.1617, 0.9776], ["Ca", 0.6831, 0.861, 0.5859], ["O", 0.5224, 0.5493, 0.7966], ["O", 0.7691, 0.4834, 0.6683], ["O", 0.0479, 0.989, 0.7302], ["O", 0.5519, 0.0121, 0.5619], ["Zr", 0.9334, 0.583, 0.586], ["O", 0.8953, 0.9274, 0.7988], ["Zr", 0.2182, 0.2581, 0.9264], ["Zr", 0.3863, 0.0307, 0.6918], ["Zr", 0.4363, 0.6677, 0.5901], ["O", 0.2791, 0.5493, 0.8189], ["O", 0.9246, 0.1901, 0.8276], ["Zr", 0.6725, 0.9286, 0.6808], ["Ca", 0.5629, 0.7258, 0.482], ["O", 0.5054, 0.6094, 0.8802], ["Zr", 0.8978, 0.8958, 0.7411], ["Ca", 0.4916, 0.1603, 0.6045], ["O", 0.9324, 0.3227, 0.7252], ["O", 0.5873, 0.1256, 0.8855], ["O", 0.267, 0.3787, 0.9634], ["O", 0.4576, 0.9018, 0.4764], ["Zr", 0.3376, 0.2429, 0.7563], ["O", 0.7031, 0.7684, 0.8772], ["O", 0.5542, 0.0604, 0.6668], ["Ca", 0.0828, 0.0639, 0.8043], ["O", 0.7758, 0.9705, 0.6365], ["O", 0.5792, 0.5519, 0.614], ["Zr", 0.6846, 0.5785, 0.8866], ["O", 0.0792, 0.3244, 0.8875], ["O", 0.5346, 0.76, 0.5489], ["O", 0.5043, 0.8897, 0.7223], ["Zr", 0.6761, 0.3783, 0.6111], ["Zr", 0.8391, 0.7986, 0.9215], ["Ca", 0.2058, 0.8992, 0.6183], ["Ca", 0.9154, 0.1048, 0.6109], ["O", 0.307, 0.3447, 0.8785], ["O", 0.2912, 0.0443, 0.5301], ["Zr", 0.6571, 0.2579, 0.9222], ["O", 0.8092, 0.9525, 0.5451], ["O", 0.214, 0.8964, 0.9333], ["Ca", 0.0171, 0.7601, 0.8252], ["O", 0.633, 0.0983, 0.4635], ["Zr", 0.4306, 0.2076, 0.8651], ["O", 0.9063, 0.9074, 0.4533], ["Ca", 0.4296, 0.458, 0.9245], ["O", 0.0907, 0.6013, 0.8748], ["O", 0.9531, 0.1765, 0.547], ["O", 0.331, 0.0562, 0.633], ["O", 0.3223, 0.8122, 0.5727], ["O", 0.0695, 0.1899, 0.956], ["O", 0.578, 0.7923, 0.6465], ["Zr", 0.4663, 0.9735, 0.7833], ["O", 0.7969, 0.2613, 0.6382], ["O", 0.6663, 0.4453, 0.932], ["O", 0.3534, 0.6465, 0.6476], ["O", 0.8259, 0.2117, 0.9138], ["O", 0.6252, 0.2721, 0.5697], ["O", 0.0653, 0.4653, 0.5588], ["Ca", 0.2747, 0.3904, 0.5376], ["O", 0.0577, 0.468, 0.8008], ["O", 0.944, 0.4615, 0.4781], ["O", 0.5404, 0.6097, 0.7007], ["O", 0.7596, 0.7327, 0.4861], ["Ca", 0.4285, 0.4477, 0.6734], ["O", 0.0657, 0.9098, 0.5255], ["O", 0.0222, 0.7603, 0.7461], ["Zr", 0.1541, 0.4597, 0.8493], ["O", 0.114, 0.0861, 0.4624], ["Zr", 0.1536, 0.7199, 0.9163], ["O", 0.8044, 0.6281, 0.932], ["Ca", 0.2042, 0.5298, 0.7524], ["O", 0.5616, 0.344, 0.8709], ["Zr", 0.9701, 0.3432, 0.5249], ["Zr", 0.4207, 0.739, 0.7002], ["Ca", 0.8883, 0.3716, 0.7916], ["Ca", 0.9641, 0.6745, 0.6797], ["O", 0.1176, 0.072, 0.5959], ["Ca", 0.433, 0.7478, 0.9279], ["Zr", 0.1846, 0.5557, 0.6367], ["O", 0.1763, 0.2238, 0.7768], ["O", 0.7878, 0.7809, 0.702], ["Zr", 0.6789, 0.6366, 0.6605], ["O", 0.7343, 0.952, 0.926], ["O", 0.3153, 0.2533, 0.5838], ["O", 0.8783, 0.8456, 0.98], ["O", 0.5576, 0.3158, 0.652], ["O", 0.6191, 0.9962, 0.8166], ["O", 0.4019, 0.8402, 0.9862], ["O", 0.3089, 0.7128, 0.7473], ["Zr", 0.4157, 0.6559, 0.8266], ["O", 0.1457, 0.6031, 0.6919], ["O", 0.6967, 0.2957, 0.7762], ["Zr", 0.2722, 0.9569, 0.876], ["O", 0.458, 0.9148, 0.8933], ["O", 0.7638, 0.0227, 0.7272], ["O", 0.1095, 0.0621, 0.8728], ["O", 0.9972, 0.5024, 0.6409], ["O", 0.8216, 0.4519, 0.5663], ["O", 0.3203, 0.1198, 0.9081], ["O", 0.7945, 0.2939, 0.4946], ["O", 0.3706, 0.0587, 0.8314], ["Zr", 0.9013, 0.8455, 0.5129], ["Zr", 0.9161, 0.3615, 0.6673], ["O", 0.0912, 0.6928, 0.6078], ["O", 0.3137, 0.5692, 0.5674], ["Zr", 0.1183, 0.0821, 0.5304], ["O", 0.5736, 0.6598, 0.9728], ["O", 0.3517, 0.3729, 0.4693], ["O", 0.445, 0.2813, 0.8072], ["O", 0.3473, 0.3998, 0.7341], ["O", 0.3023, 0.9958, 0.7519], ["Zr", 0.2191, 0.206, 0.6294], ["Ca", 0.7091, 0.1308, 0.5286], ["Zr", 0.5912, 0.395, 0.8112], ["O", 0.8154, 0.6822, 0.6199], ["Zr", 0.4203, 0.9294, 0.5368], ["O", 0.2878, 0.6107, 0.9372], ["O", 0.2847, 0.8705, 0.6847], ["O", 0.134, 0.2727, 0.5072], ["Ca", 0.08, 0.1849, 0.718], ["O", 0.9494, 0.69, 0.5379], ["O", 0.1649, 0.88, 0.8064], ["O", 0.2796, 0.7709, 0.8722]]}, "definitions": "The barrier for holes is the channel's valence edge less the insulator's, and that for electrons is the insulator's conduction edge less the channel's. By our own rule, the glass's valence edge passes over one filled level for every 20 anions, which in oxides usually puts it 0.2 to 0.7 eV under the highest, and with nitrogen can put it further. Its conduction edge passes over up to as many empty levels that are spread over fewer than ten atoms.", "run_times": ["r²SCAN and HSE06 on the channel's crystal in our DFT code (8 atoms): 85 s on 16 vCPUs (Intel Xeon).", "melt, quench and vibrations of the glass with PET-MAD, 6 runs (104 atoms): 931 to 984 s each on 4 vCPUs (Intel Xeon).", "r²SCAN relaxation of the glass in our DFT code, 6 runs (104 atoms): 106 to 472 s each on 16 vCPUs (AMD EPYC, Intel Xeon).", "levels of the glass in our DFT code, once with HSE06 and twice with dielectric-dependent PBE0, 6 runs (104 atoms): 231 to 384 s each on 16 vCPUs (AMD EPYC).", "melt and quench of the insulator on the channel with PET-MAD, 10 runs (230 atoms): 669 to 1,223 s each on 16 vCPUs (AMD EPYC, Intel Xeon).", "r²SCAN relaxation of the stack in our DFT code, 10 runs (230 atoms): 146 to 464 s each on 16 vCPUs (AMD EPYC, Intel Xeon)."]}